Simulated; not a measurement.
{"formula": "Ba3MnSb2O9", "space_group": "P-3m1", "property": "band gap and magnetic moments under pressure", "method": {"name": "r²SCAN+U (U = 1.7 eV on Mn), from cells of slightly less and more volume with the shape and atoms relaxed, at 0 K", "program": "dft", "known_error": "In our tests of r²SCAN on nine mostly stiff crystals without moments, the gap's dE/d ln V was on average 1.0 eV from the measured one and its dE/dP 7 meV per GPa, though a soft crystal's error per GPa can be many times that, and those tests say nothing of a magnet's slopes."}, "notes": ["The slopes leave out spin–orbit coupling, which can change them.", "The remaining notes are on the crystal's structure and ground state.", "A non-collinear magnetic order, of which none was calculated, may be lower.", "In our tests on oxides of divalent Mn or Ni, the gap in r²SCAN with a U was mostly too narrow, by up to 1.8 eV.", "r²SCAN+U can choose the wrong magnetic order, or give one to a crystal that really has none."], "structure": {"cell": {"a": 5.817, "c": 7.161}, "sites": [["Ba", "1a", 0, 0, 0], ["Ba", "2d", "1/3", "2/3", 0.3432], ["Mn", "1b", 0, 0, 0.5], ["Sb", "2d", "1/3", "2/3", 0.8299], ["O", "3e", 0.5, 0, 0], ["O", "6i", 0.172, 0.828, 0.6796]], "relaxed_in": "r²SCAN+U (U = 1.7 eV on Mn)", "starting_structure": "a calculated one from the Alexandria database"}, "values": {"gap_slope_with_pressure_meV_per_GPa": null, "gap_slope_with_log_volume_eV": null, "least_direct_gap_slope_with_log_volume_eV": null, "log_moment_slope_with_log_volume": 0.07, "hydrostatic_bulk_modulus_GPa": 137}, "ground_state": {"method": "r²SCAN+U", "program": "dft", "energy_above_hull_meV_per_atom": 0, "band_gap_eV": 0.05, "band_gap_with_spin_orbit_eV": 0.06, "magnetic_order": "antiferromagnetic"}, "notes_on_the_results": {"notes": ["With 1% less and more volume (steps of 0.01 in ln V), and the shape and atoms relaxed, in the same magnetic order, the pressure changes by +1.40 and −1.33 GPa, which is a bulk modulus of 137 GPa. Each 1% of volume changes a by 0.34% and c by 0.33%.", "The r²SCAN+U gap falls under 0.05 eV, which counts as none, when squeezed, so no slope is given. From the squeezed cell to the stretched one, the conduction bands begin 0.039, 0.051 and 0.063 eV above the top of the valence bands.", "The integral of the spin density's size, which is 0.33 μB per atom, changes by −0.07% when squeezed and by +0.07% when stretched, so d ln m/d ln V is 0.07."]}, "run_times": {"this_property": ["r²SCAN+U relaxation in a fixed cell, 7 runs (30 atoms, 240 k-points, spin-polarised): from 84 s (1 step) to 5.4 min (5 steps) on 16 vCPUs, summing to 17 min.", "r²SCAN+U single point with band energies, 3 runs (30 atoms, 240 k-points, bands at 180 k-points, spin-polarised): 2.5 to 3.2 min each on 16 vCPUs (Intel Xeon), summing to 8.6 min.", "Together these used 6.9 vCPU-hours."]}}